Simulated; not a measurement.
{"formula": "Ag5In2Sn", "space_group": "I4/mmm", "property": "Mössbauer parameters", "of": {"nucleus": "119Sn"}, "method": {"name": "r²SCAN", "program": "dft", "known_error": "In our tests its isomer shifts missed 27 measured ones by 0.12 mm/s on average, and its splittings were typically a quarter off, and too large for tin(II)."}, "notes": ["The parameters are for atoms at rest. Velocities are for the γ ray of 23.87 keV. The splitting has the sign of eQVzz, for the excited level's tabulated quadrupole moment Q of −132 mb (Stone, IAEA, INDC(NDS)-0833, 2021).", "The isomer shift is against CaSnO₃ or SnO₂, from the density at the nucleus by a straight line that is fitted to the measured shifts of 27 sites. How well it ranks similar crystals hasn't been tested.", "Spin–orbit coupling is left out, which can move the gradients at and beside In and Sn. In our tests it moved some heavy elements' by next to nothing, and Bi's in Bi₂Se₃ by over half.", "The remaining notes are on the crystal's structure and ground state.", "r²SCAN puts grey tin, the reference for Sn, about 0.1 eV per atom too far below white tin, the metal (against the real difference in Mehl et al., arXiv:2010.07168). So a metal's formation energy can be about 0.1 eV too high for each Sn atom, as our fit to measured intermetallics also finds, with a wide scatter. That changes its energy above the hull only where elemental Sn is a competing phase."], "values": {"sites": {"Sn": {"isomer_shift_mm_per_s": 2.34, "quadrupole_splitting_mm_per_s": 0.65, "Vzz_1e21_V_per_m2": -7.85, "asymmetry": 0, "Vzz_axis": "along c (towards a neighbouring Ag)"}}}, "structure": {"cell": {"a": 7.221, "c": 6.074}, "sites": [["Ag", "2a", 0, 0, 0], ["Ag", "8f", 0.25, 0.25, 0.25], ["In", "4c", 0, 0.5, 0], ["Sn", "2b", 0, 0, 0.5]], "relaxed_in": "r²SCAN", "starting_structure": "a calculated one from the Alexandria database"}, "ground_state": {"method": "r²SCAN", "program": "dft", "energy_above_hull_meV_per_atom": 96, "magnetic_order": "none"}, "notes_on_the_results": {"notes": ["By Löwdin's projections, Sn's valence shell holds 1.67 s and 3.01 p electrons, of which the p orbital along the axis of Vzz holds 1.14 electrons, and the two across it 0.93 each on average. These counts move charge from anions to cations, so they compare only between sites with like neighbours, and to about 0.03 electron. In our tests such counts followed large changes of a gradient, but not always those of about 10%. In a few test crystals an s electron was worth about +3.6 mm/s of shift, and a p electron −0.4."]}, "run_times": {"this_property": ["r²SCAN single point with electric field gradients (8 atoms, 14×14×14 k-mesh): 14 s on 16 vCPUs (AMD EPYC).", "r²SCAN single point with electric field gradients (8 atoms, 11×11×11 k-mesh): 23 s on 4 vCPUs (AMD EPYC).", "r²SCAN single point (8 atoms, 576 k-points): 22 s on 4 vCPUs (AMD EPYC).", "Together these used 6.7 vCPU-minutes."]}}